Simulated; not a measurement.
{"formula": "Lu3ScO6", "space_group": "R-3", "property": "doping limits", "method": {"name": "r²SCAN supercells of the charged native defects, at one k-point, corrected for their size, and set against HSE06's band edges", "program": "VASP 6.6.1, with our DFT code for the band edges and the permittivity, and pydefect 0.10.1 for the correction", "known_error": "Where two crystals' limits differed by 0.75 eV or more, the one with the lower value had reached the higher measured carrier density in 26 of 26 p-type pairs, mostly against three oxides, and 36 of 47 n-type ones, and in wide gaps the limits can be too hopeful by 0.7 eV or more."}, "notes": ["The limits are from vacancies of Lu, Sc and O; interstitial Lu, Sc and O; the antisites O on Lu, O on Sc, Lu on O and Sc on O. Net charges are in brackets, with any spin. With its electrons paired, each is taken at its usual charges, or, if it has none, at growing charges of both signs, up to one that is too great for it, and beyond 4 only as far as its ions' full charges lead. Unpaired electrons are tried where one of those states has a level for them. A listed state needn't be the defect's stable one anywhere in the gap, and at a high charge may include carriers that the host traps beside it. The supercell has 80 atoms, and its images lie 10.8 Å apart. There, at one mean-value k-point, away from Γ, VASP relaxed 106 defect structures with PBEsol, and then, with r²SCAN, each defect's best at each charge that it held. A relaxation stops, often at its first step in the second functional, once it is predicted to gain under 4 meV more in the first or 8 meV in the second, and that gain is counted. One that runs out of steps may have up to 50 meV left. The size correction (after Kumagai and Oba) uses a static permittivity of 11.4 to 13.1 by axis.", "A limit is the Fermi level at which the first of these native defects costs nothing, and says nothing of whether a dopant dissolves or is shallow.", "The remaining notes are on the crystal's structure and ground state.", "The gap in r²SCAN is typically 20 to 30% too narrow, by our tests."], "caution": "Some of these results are doubtful; see the notes after them.", "structure": {"cell": {"a": 9.266, "c": 10.786}, "sites": [["Lu", "18f", 0.0411, 0.2666, 0.2062], ["Sc", "3a", 0, 0, 0], ["Sc", "3b", 0, 0, 0.5], ["O", "18f", 0.0258, 0.2112, 0.4024], ["O", "18f", 0.0279, 0.1865, 0.8771]], "relaxed_in": "r²SCAN", "starting_structure": "a guess, made by putting other elements into another crystal's structure, and relaxing or resizing it with learned potentials"}, "values": {"host_band_gap_eV": 5.95, "p_type_limit_above_valence_band_eV": 0.51, "n_type_limit_below_conduction_band_eV": -0.08, "growth_for_these_limits": "the best for each doping", "are_only_lower_bounds": true}, "ground_state": {"method": "r²SCAN", "program": "our DFT code", "energy_above_hull_meV_per_atom": 0, "magnetic_order": "none"}, "notes_on_the_results": {"notes": ["Aligned by the mean electrostatic potential, HSE06's valence-band top lies 0.88 eV below r²SCAN's, and its conduction-band bottom 0.29 eV above r²SCAN's, whose gap is 4.78 eV with the supercell's settings. The chemical potentials are bounded by the crystal's competing phases, calculated in our DFT code with r²SCAN at 0 K, and by O₂ at 1000 K and 1 bar, with free energies from CODATA and the NIST-JANAF tables. Any lower form of its own formula is ignored.", "p-type limit: 0.51 eV, counted from the valence-band top into the gap. With the Fermi level there, the O vacancy (2+) and interstitial Sc (3+) cost nothing. This is in the growth that favours p-type doping most, with chemical potentials, counted from the elements at 0 K, of −8.00 eV for Lu, −8.00 eV for Sc and −1.10 eV for O, in equilibrium with O₂ gas at 1000 K and 1 bar and solid Lu₂O₃ from the Materials Project.", "In that growth, with the Fermi level at the valence-band top, the formation energies, in the order in which the donors would pin it, are −1.02 eV for the O vacancy (2+), −1.52 eV for interstitial Sc (3+), −0.54 eV for interstitial Lu (3+), −0.43 eV for Sc on O (5+), 0.60 eV for Lu on O (5+), 1.70 eV for Sc on O (4+, spin 1/2), 2.58 eV for Lu on O (4+, spin 1/2), 2.40 eV for interstitial Sc (2+, spin 1/2), 4.74 eV for Sc on O (3+), 3.22 eV for interstitial Lu (2+, spin 1/2), 5.63 eV for Lu on O (3+), 1.90 eV for the O vacancy (+, spin 1/2), 5.52 eV for O on Sc (2+, spin 3/2), 8.09 eV for Sc on O (2+, spin 1/2), 9.78 eV for Lu on O (2+, spin 1/2), 6.06 eV for O on Lu (+), 6.28 eV for O on Sc (+, spin 1), 12.51 eV for Sc on O (+) and 14.41 eV for Lu on O (+, spin 1). Around the O vacancy (2+), its nearest Sc (at first 2.13 Å away) moves about 0.25 Å outwards, and its 3 nearest Lu (at first 2.16 to 2.29 Å away) move about 0.25 Å outwards.", "n-type limit: −0.08 eV, counted from the conduction-band bottom into the gap, and so inside the band. Only with the Fermi level there would interstitial O (2−) cost nothing. In a gap this wide, the error in that edge leaves it open whether n-type doping is hindered. This is in the growth that favours n-type doping most, with chemical potentials, counted from the elements at 0 K, of 0.00 eV for Lu, 0.00 eV for Sc and −6.43 eV for O, in equilibrium with elemental Lu and elemental Sc.", "In that growth, with the Fermi level at the conduction-band bottom, the formation energies, in the order in which the acceptors would pin it, are 0.15 eV for interstitial O (2−), 1.08 eV for the Lu vacancy (3−), 1.76 eV for the Sc vacancy (3−), 3.46 eV for O on Lu (5−), 4.21 eV for O on Sc (5−), 6.16 eV for O on Lu (4−, spin 1/2), 6.72 eV for O on Sc (4−, spin 1/2), 5.36 eV for Sc on O (3−), 6.30 eV for Lu on O (3−), 4.90 eV for Sc on O (2−, spin 1/2), 5.23 eV for the Lu vacancy (2−, spin 1/2), 8.51 eV for O on Lu (3−), 5.82 eV for the Sc vacancy (2−, spin 1/2), 8.92 eV for O on Sc (3−), 6.09 eV for Lu on O (2−, spin 1/2), 4.16 eV for interstitial O (−, spin 1/2), 4.58 eV for Sc on O (−, spin 1), 12.02 eV for O on Lu (2−, spin 1/2), 12.35 eV for O on Sc (2−, spin 1/2), 6.19 eV for Lu on O (−, spin 1), 15.77 eV for O on Lu (−) and 16.46 eV for O on Sc (−). Where a defect costs more at a greater charge, by these energies it never takes that charge with the Fermi level in the gap. Interstitial O (2−) has 1 Sc at 2.06 Å, 3 Lu at 2.21 Å and 3 O at 2.51 Å.", "HSE06 often falls short in a gap this wide. DD-RSH-CAM, a hybrid whose exact exchange follows the crystal's screening in r²SCAN, puts the band edges 7.3 eV apart, by our DFT code and without spin–orbit coupling. In oxides that is often 0.5 eV or more too wide. With its edges in place of HSE06's, the same defects would give a p-type limit of 1.52 eV and an n-type limit of 0.28 eV. In our tests on four oxides and nitrides, published n-type limits lay within about 0.2 eV of DD-RSH-CAM's, and three p-type ones between the two hybrids'.", "O on Lu (3+), O on Lu (2+) and O on Sc (3+) are left out, since each doesn't hold that charge here, and takes electrons from the valence band or from distant atoms. Whether a defect holds a charge was tested only in PBEsol or r²SCAN, so a state that is left out might be held with the Fermi level between r²SCAN's band edge and HSE06's. The p-type limit lies beyond r²SCAN's own band edge, so such a state could pin the Fermi level sooner.", "A self-trapped electron in the perfect crystal, which isn't counted here, costs nothing with the Fermi level 0.33 eV below the conduction-band bottom, so by this method it pins the Fermi level there first."]}, "run_times": {"this_property": ["Our DFT code, r²SCAN single point (20 atoms, 54 k-points): 12 s on 4 vCPUs (AMD EPYC).", "Our DFT code, HSE06 single point (20 atoms, 3×3×3 k-mesh): 44 s on 16 vCPUs (AMD EPYC).", "Our DFT code, r²SCAN single point with band energies (20 atoms, 81 k-points, bands at 4 k-points): 15 s on 4 vCPUs (AMD EPYC).", "Our DFT code, r²SCAN DFPT Γ-point phonons, permittivity and Born charges with their ground state (20 atoms, 54 k-points, further k-points of its own for the field's response): 61 s on 16 vCPUs (AMD EPYC).", "pydefect, finite-size charge corrections, 154 runs: 2 to 4 s each on 4 vCPUs, summing to 5.6 min.", "Our DFT code, r²SCAN DFPT permittivity and Born charges with their ground state (20 atoms, 54 k-points, further k-points of its own for the field's response): 14 s on 16 vCPUs (AMD EPYC).", "Our DFT code, RPA@r²SCAN dielectric matrix at one q-point with its ground state (20 atoms, 4 k-points, 1,115 empty bands, 150 eV screening cutoff): 56 s on 16 vCPUs (Intel Xeon).", "Our DFT code, DD-RSH-CAM single point (20 atoms, 3×3×3 k-mesh): 51 s on 16 vCPUs (AMD EPYC).", "Its runs, timed or not, include those on the perfect crystal, and any on an element, but not those behind its hull of competing phases."]}}